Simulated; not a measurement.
{"material": "an amorphous solid of 70.0% TeO₂, 20.0% WO₃, 10.0% La₂O₃ by moles", "nominal_atomic_percent": {"La": 5.88, "O": 67.65, "Te": 20.59, "W": 5.88}, "how_its_cells_were_made": "The learned potential PET-MAD-S 1.6 cooled 6 melts of about 102 atoms (starting temperature 2700 to 3000 K) at 60 to 67 K/ps, with its pressure corrected to DFT's, to 45% of their starting temperature, and then to 300 K in a few ps. VASP, in r²SCAN+rVV10 without spin, then relaxed each glass's atoms and volume at 0 K. Springs kept the hot anions from pairing. So fast a quench leaves more disorder than a real glass has, and the composition may really crystallise or unmix.", "cell": "Number 6 of 6. One cell's values scatter about the glass's.", "atoms_in_the_cell": {"La": 6, "O": 69, "Te": 21, "W": 6}, "structure": {"method": "A learned potential's quench, last relaxed in r²SCAN+rVV10 by our DFT code.", "cubic_cell_side_angstrom": 11.756, "positions_angstrom": {"La": [[4.69, 6.52, 7.52], [4.48, 9.26, 10.72], [5.66, 9.73, 4.14], [10.17, 7.85, 3.2], [3.4, 1.15, 10.12], [8.21, 1.15, 9.16]], "O": [[0.44, 10.22, 7.26], [8.68, 0.77, 6.72], [2.24, 10.24, 11.08], [5.04, 7.51, 5.34], [7.22, 11.11, 1.25], [10.78, 10.14, 3.19], [3.28, 1.48, 1.21], [2.24, 9.95, 5.05], [5.22, 5.07, 3.82], [11.66, 6.26, 1.83], [10.46, 4.93, 9.34], [8.05, 6.22, 3.82], [6.52, 2.04, 0.42], [4.98, 9.06, 1.32], [10.29, 8.12, 8.55], [1.62, 4.83, 9.36], [1.87, 10.41, 2.19], [0.01, 8.61, 0.81], [9.04, 2.16, 4.75], [7.98, 3.5, 10.15], [7.23, 10.66, 8.94], [10.14, 3.85, 2.73], [8.51, 6.94, 10.49], [9.75, 8.21, 5.75], [6.59, 5.6, 6.19], [10.48, 0.41, 8.49], [5.91, 2.0, 9.53], [4.62, 10.11, 6.31], [1.59, 2.6, 11.19], [3.08, 7.62, 0.34], [2.55, 7.82, 6.54], [2.49, 0.33, 6.36], [9.34, 9.82, 10.49], [4.42, 11.02, 8.87], [3.37, 8.36, 3.27], [8.86, 8.15, 1.25], [2.52, 6.02, 4.38], [8.85, 5.54, 0.95], [9.52, 0.62, 2.26], [9.54, 5.79, 6.98], [3.7, 2.25, 8.01], [6.06, 7.6, 3.06], [0.56, 7.86, 4.42], [11.74, 4.64, 11.61], [3.48, 7.06, 9.55], [10.95, 0.31, 5.0], [0.89, 2.71, 2.2], [5.52, 8.68, 8.43], [6.85, 8.73, 10.97], [5.7, 4.88, 9.23], [3.32, 4.71, 6.76], [4.96, 11.57, 11.46], [11.63, 3.02, 4.8], [7.61, 3.77, 2.79], [4.23, 3.39, 11.05], [7.34, 11.58, 4.56], [6.2, 0.42, 7.05], [9.02, 0.72, 11.29], [7.15, 9.53, 6.42], [10.6, 5.6, 4.38], [4.41, 0.08, 4.08], [1.47, 0.34, 9.04], [8.88, 3.18, 7.64], [0.95, 7.03, 10.71], [3.01, 2.38, 4.99], [6.56, 4.52, 0.28], [1.1, 3.02, 7.29], [8.12, 9.17, 3.98], [11.65, 11.42, 0.56]], "Te": [[10.43, 1.85, 6.03], [2.67, 0.49, 4.42], [0.23, 3.71, 9.93], [0.13, 4.33, 3.42], [2.58, 6.08, 10.83], [11.19, 0.17, 3.03], [9.09, 11.05, 0.69], [2.41, 10.19, 6.91], [7.59, 7.1, 0.42], [11.15, 6.58, 0.07], [8.19, 8.75, 9.51], [11.75, 10.96, 9.04], [5.7, 0.58, 1.23], [7.21, 1.35, 5.64], [8.18, 3.7, 0.96], [2.39, 3.1, 1.1], [8.7, 4.79, 8.57], [8.74, 10.01, 5.52], [10.79, 7.21, 7.03], [8.89, 4.48, 4.19], [4.38, 7.4, 1.92]], "W": [[2.75, 3.03, 6.75], [2.27, 7.69, 4.73], [5.73, 10.43, 7.77], [6.2, 6.27, 4.54], [1.07, 10.07, 0.69], [5.92, 3.57, 10.42]]}}, "density": {"method": "The volume that VASP's r²SCAN+rVV10 gave after the learned potential's quench.", "known_error": "It was 4% from the measured density (root mean square) in 45 oxide glasses and dense films.", "g_per_cm3": 5.85}, "thermal_conductivity": {"method": "Calculated by the harmonic theory of Allen and Feldman, in r²SCAN+rVV10 without spin, by our plane-wave PAW DFT code. That relaxed the cell's atoms again at its volume, to 0.003 eV/Å, and found its force constants by perturbation theory, at 500 eV and Γ. They were interpolated to 4×4×4 wavevectors, with the long-ranged forces of the Born charges. A mode's diffusivity sums its couplings to the others by the heat flux, and we gave that sum's delta function a Gaussian's standard deviation of 0.9 meV, which is four spacings of the lower half of the modes. The modes have Bose–Einstein statistics, and the structure is frozen at every temperature. Anharmonicity, the long free paths of sound waves, any electrons' heat and a film's interfaces are left out.", "known_error": "It usually reads low, and it failed its check on films. For about 55 bulk oxide glasses at room temperature, it gave a median 0.8 of the measured value, and 0.65 to 1.1 for eight in ten. About a quarter of those were measured as diffusivities, which we multiplied by our own heat capacities. For 19 oxide and nitride films the median was 0.8 too, but that range was 0.5 to 1.6, and it predicted the changes between one laboratory's films no better than assuming none. In–Zn and In–Ga–Zn oxides read 0.45 to 0.75, and no oxide of Hf or Zr could be checked. Other temperatures are nearly unchecked, and the cold values can be much lower still, as Si₃N₄'s was at 100 K.", "cautions": ["Some of these results are doubtful; see the notes after them."], "at_300_k_w_per_m_k": 0.494, "along_x_y_and_z_at_300_k_w_per_m_k": [0.498, 0.486, 0.498], "by_temperature_w_per_m_k": {"100 K": 0.306, "150 K": 0.381, "200 K": 0.432, "250 K": 0.468, "300 K": 0.494, "400 K": 0.527, "500 K": 0.545, "600 K": 0.557}, "notes_on_the_results": {"cautions": ["In this cell, some interpolated modes away from Γ are imaginary, and are left out."]}}, "dielectric_response": {"method": "Perturbation theory in r²SCAN+rVV10 by our DFT code, on a shifted 2×2×2 mesh, with the ions' part from the harmonic modes at Γ. One soft mode can dominate that part in a cell.", "known_error": "These weren't themselves checked against measurements. In 356 oxide cells both constants were a median 2% above those of a method in VASP, whose static constant erred by about 25% against measured oxides. That one was 1.6 to 1.8 times too high for five of nine films with much La or Zr, and only 0.4 to 0.6 of the four highest measured constants, those of Nb₂O₅, SrTa₂O₆, LaLuO₃ and a bismuth borate.", "electronic_dielectric_constant": 4.22, "static_dielectric_constant": 21.6, "mean_born_charges_e": {"La": 4.56, "O": -2.12, "Te": 4.19, "W": 5.2}}, "run_times": ["r²SCAN+rVV10 relaxation, perturbation theory with a field and Allen–Feldman sums in our DFT code (102 atoms): 860 s on 16 vCPUs (AMD EPYC)."]}